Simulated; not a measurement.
{"material": "amorphous SiO₂/largely crystalline HfO₂ with an oxide layer of 50% Ag and 50% Ge", "family": "dipole layers between amorphous silica and largely crystalline hafnia", "design": {"dopant": "Ag", "codopant": "Ge", "share": 50}, "added_cations_1e14_per_cm2": {"Ag": 3.63, "Ge": 3.63}, "method": "Learned potentials made this structure. NEP89 quenched the two films, and PET-MAD relaxed them, and then, with every mass set to 25 u, melted the middle of the stack at 5000 K, held it at 3200 K for 4.5 ps, cooled it to 1400 K in 9 ps and then to 100 K, and relaxed it. r²SCAN at 500 eV (PAW, Γ point, dipole correction) then relaxed it for up to 12 steps, towards 0.12 eV/Å. Atoms tagged 0 stayed where the potentials put them, and those tagged 2 moved as one body. The undoped stacks' and crystalline oxides' values were calculated beforehand in the DFT code, with the same PAW files. A threshold shift is the vacuum step of a blank, which is the same stack with a layer of HfO₂, less this stack's.", "check_against_measurements": "This method missed its check: for six elements, differences between mean shifts were 0.32 V off, where 0.25 was allowed and predicting no change gives 0.44. That supports a large change's direction, and not its size. The other quantities are unchecked. No measured shift was compared for Ag. No measured shift was compared for Ge.", "limits": "There is no silicon channel, gate metal or fixed charge, and the layer was put at the interface by hand. The potentials have no explicit long-range electrostatics. PET-MAD's energies favour large dipoles more than r²SCAN's do, so it probably exaggerates differences between layers. The slab's free faces can set its gap. The melt's height is fixed by an assumed volume for each oxide, which the added thickness mostly repeats.", "note": "This is one small glass. Its step scatters from glass to glass by 0.6 to 1.2 V, depending on the layer, so only the mean of many is a prediction. A state's shares are as the DFT code divides it among the atoms, and another division would give other shares.", "zero_of_the_shifts": "The blank only adds HfO₂ to HfO₂, which should shift nothing, yet its vacuum step lies 0.26 ± 0.05 V from that of the stack with no layer, for an unknown cause. So the zero of these shifts is unsure by about that much, and those from the blank were mostly more negative than the measured ones.", "threshold_shift_of_all_cells_V": {"mean": -0.768, "standard_error": 0.079, "cells": 123, "mean_from_the_stack_with_no_layer": -0.512}, "r2SCAN": {"vacuum_step_hafnia_less_silica_eV": 0.032, "slab_gap_eV": 2.907, "highest_filled_state_shares": {"O": 0.94, "Si": 0.0, "Hf": 0.05, "Ge": 0.0, "Ag": 0.01}, "lowest_empty_state_shares": {"O": 0.46, "Si": 0.04, "Hf": 0.03, "Ge": 0.04, "Ag": 0.43}, "threshold_shift_V": -1.928, "largest_force_left_eV_per_angstrom": 0.553, "dopants": {"Ag": {"effective_coordination_number": 2.83, "oxygen_bond_angstrom": 2.304, "share_of_its_oxygens_on_Si": 0.64, "share_of_its_oxygens_on_Hf": 0.45}, "Ge": {"effective_coordination_number": 3.96, "oxygen_bond_angstrom": 1.74, "share_of_its_oxygens_on_Si": 0.81, "share_of_its_oxygens_on_Hf": 0.19}}, "Si_O_Si_bridges": 38, "oxygens_on_one_Si": 20, "O_O_bonds": 0}, "structure_from_the_learned_potentials": {"cell_angstrom": [10.5, 10.5, 29.0], "elements": "O O O O Si Si O Si Si Si Si O O Si O O O O Si O O O Si O O O Si Si O Si Si Si Si O O O O Si O O O Si O Si O O O O Si O O O O O O Si Si O Si O O O O O Si O O O O Si O O Hf O O O O O O O O O O O O O O Hf O Hf O Hf O O Hf O O O O O Hf Hf O Hf O O O O O Hf O Hf Hf Hf O Hf O Hf O Hf O O O O O O Hf Hf Hf O Hf O O O Hf Hf Hf O O O O Hf Hf O O O O O Ge O Ge O O O O O Ge Ag Ag Ge Ag Ag", "tags": "111001101011111101001001001001000101011101111011100000110100111010100101112111121122211222112212121121212222222112221212121211122212112121121112111111111111111111", "positions_angstrom": [[1.531, 3.071, 10.67], [2.54, 6.408, 13.604], [0.049, 4.822, 17.434], [1.158, 9.436, 7.484], [10.282, 9.322, 8.29], [7.283, 7.458, 12.011], [3.464, 8.905, 12.767], [3.871, 9.848, 6.798], [9.86, 6.129, 16.759], [7.702, 5.45, 6.75], [3.756, 0.246, 9.66], [4.237, 7.226, 10.988], [1.419, 5.59, 11.362], [9.884, 10.303, 14.135], [6.152, 8.586, 12.222], [8.769, 4.694, 12.657], [6.388, 6.367, 6.551], [1.919, 1.581, 12.913], [8.786, 3.986, 9.143], [4.925, 8.612, 6.628], [10.24, 4.572, 9.53], [4.45, 1.598, 9.12], [5.206, 7.167, 7.311], [8.232, 0.047, 11.259], [5.641, 7.363, 8.876], [8.546, 9.056, 5.71], [4.932, 6.29, 15.994], [4.771, 2.083, 7.607], [7.656, 3.997, 6.015], [1.246, 4.546, 10.101], [1.164, 9.407, 5.872], [3.706, 4.853, 8.207], [9.131, 0.048, 6.113], [4.772, 4.991, 9.477], [3.899, 6.18, 7.271], [7.978, 3.521, 10.44], [9.299, 10.493, 7.743], [7.788, 3.596, 12.039], [6.024, 0.941, 12.687], [5.849, 6.524, 19.75], [9.624, 7.906, 7.83], [9.417, 9.437, 11.292], [4.379, 2.64, 14.359], [7.626, 0.741, 12.618], [4.686, 9.884, 10.635], [0.422, 7.996, 5.464], [2.427, 0.651, 10.498], [6.659, 6.279, 11.063], [5.343, 6.373, 10.109], [3.931, 3.467, 7.375], [6.352, 2.299, 7.474], [4.395, 0.877, 6.563], [0.125, 0.099, 5.407], [2.744, 9.601, 5.614], [8.232, 10.424, 13.899], [2.437, 1.984, 11.449], [9.46, 7.758, 6.194], [10.349, 9.725, 12.617], [7.792, 2.586, 6.821], [8.871, 6.288, 5.974], [6.233, 3.778, 12.431], [8.303, 2.207, 12.683], [8.651, 8.004, 11.318], [8.246, 1.367, 5.831], [4.637, 8.675, 11.683], [8.867, 2.793, 8.032], [1.04, 4.109, 13.606], [2.251, 5.004, 8.905], [7.91, 5.144, 8.355], [1.278, 5.604, 13.027], [3.472, 9.816, 8.386], [10.398, 9.388, 9.945], [1.826, 2.03, 17.805], [7.646, 7.031, 13.524], [1.432, 9.354, 23.59], [5.667, 7.054, 17.232], [6.408, 2.265, 16.408], [8.175, 4.126, 18.108], [2.802, 7.808, 17.941], [6.674, 5.856, 23.593], [3.199, 9.354, 20.071], [3.591, 5.446, 16.49], [1.746, 7.604, 21.774], [9.489, 9.359, 23.541], [9.486, 5.863, 23.548], [10.303, 1.406, 14.406], [0.275, 2.424, 19.174], [5.527, 0.606, 23.162], [4.276, 4.114, 21.58], [8.118, 5.86, 22.071], [0.275, 9.077, 18.839], [4.354, 7.814, 19.31], [4.276, 0.606, 21.575], [7.002, 4.108, 21.778], [6.93, 5.855, 18.355], [7.001, 0.608, 21.777], [3.277, 5.85, 19.735], [4.232, 5.866, 23.538], [8.386, 5.872, 19.951], [9.042, 5.575, 15.471], [5.53, 4.108, 23.165], [4.15, 0.528, 19.389], [7.0, 7.608, 21.78], [4.054, 3.822, 19.419], [1.75, 0.606, 21.773], [9.529, 0.608, 21.587], [9.488, 2.358, 23.542], [6.675, 9.358, 23.593], [1.747, 4.11, 21.768], [2.864, 9.356, 22.057], [4.233, 9.359, 23.53], [9.627, 0.561, 19.228], [1.371, 9.284, 17.079], [0.284, 0.606, 23.168], [9.528, 4.11, 21.588], [5.526, 7.607, 23.166], [10.196, 9.403, 15.402], [0.284, 4.107, 23.169], [0.022, 6.59, 13.343], [0.282, 7.605, 23.172], [2.724, 0.162, 17.866], [1.431, 5.853, 23.592], [8.493, 9.346, 19.95], [1.431, 2.36, 23.584], [5.537, 2.123, 19.704], [2.903, 2.179, 19.956], [4.75, 3.448, 16.144], [2.867, 5.858, 22.06], [8.116, 9.358, 22.069], [4.234, 2.359, 23.529], [9.774, 4.184, 19.4], [6.675, 2.358, 23.589], [8.723, 6.974, 17.65], [0.645, 7.121, 16.707], [8.119, 2.358, 22.068], [9.598, 7.644, 19.565], [2.866, 2.359, 22.055], [5.626, 4.249, 18.151], [8.416, 2.368, 19.961], [9.529, 7.605, 21.587], [0.462, 6.062, 19.532], [1.943, 5.942, 18.045], [7.013, 2.482, 18.44], [4.276, 7.606, 21.577], [4.695, 7.413, 14.834], [3.94, 2.56, 11.579], [2.372, 9.012, 15.307], [5.858, 5.048, 15.505], [5.135, 2.476, 12.839], [5.343, 9.53, 18.696], [8.97, 5.966, 13.809], [2.33, 4.006, 18.332], [0.324, 0.629, 17.436], [3.986, 2.306, 17.657], [8.106, 0.797, 17.955], [1.94, 2.588, 15.813], [3.149, 7.946, 14.25], [8.501, 2.098, 15.668], [5.755, 0.095, 16.834], [1.243, 2.462, 14.263], [8.347, 9.362, 16.809], [1.718, 8.035, 11.022]]}, "structure_after_r2SCAN": {"cell_angstrom": [10.5, 10.5, 29.0], "elements": "O O O O Si Si O Si Si Si Si O O Si O O O O Si O O O Si O O O Si Si O Si Si Si Si O O O O Si O O O Si O Si O O O O Si O O O O O O Si Si O Si O O O O O Si O O O O Si O O Hf O O O O O O O O O O O O O O Hf O Hf O Hf O O Hf O O O O O Hf Hf O Hf O O O O O Hf O Hf Hf Hf O Hf O Hf O Hf O O O O O O Hf Hf Hf O Hf O O O Hf Hf Hf O O O O Hf Hf O O O O O Ge O Ge O O O O O Ge Ag Ag Ge Ag Ag", "tags": "111001101011111101001001001001000101011101111011100000110100111010100101112111121122211222112212121121212222222112221212121211122212112121121112111111111111111111", "positions_angstrom": [[1.421, 2.949, 10.523], [2.716, 6.075, 13.666], [0.283, 4.408, 17.308], [1.158, 9.436, 7.484], [10.282, 9.322, 8.29], [7.375, 7.386, 11.974], [3.73, 8.665, 13.009], [3.871, 9.848, 6.798], [10.112, 5.758, 16.7], [7.702, 5.45, 6.75], [3.782, 0.208, 9.677], [4.332, 7.083, 11.05], [1.524, 5.356, 11.42], [9.581, 10.318, 14.01], [6.242, 8.516, 12.173], [8.829, 4.614, 12.597], [6.388, 6.367, 6.551], [1.822, 1.503, 12.858], [8.786, 3.986, 9.143], [4.925, 8.612, 6.628], [10.227, 4.593, 9.533], [4.45, 1.598, 9.12], [5.206, 7.167, 7.311], [8.034, 0.02, 11.066], [5.641, 7.363, 8.876], [8.546, 9.056, 5.71], [5.168, 5.888, 16.154], [4.771, 2.083, 7.607], [7.656, 3.997, 6.015], [1.244, 4.497, 10.084], [1.164, 9.407, 5.872], [3.706, 4.853, 8.207], [9.131, 0.048, 6.113], [4.823, 4.963, 9.426], [3.899, 6.18, 7.271], [7.931, 3.518, 10.396], [9.299, 10.493, 7.743], [7.762, 3.595, 11.991], [5.854, 1.007, 12.394], [6.196, 5.86, 19.797], [9.624, 7.906, 7.83], [9.293, 9.494, 11.133], [4.533, 2.595, 14.349], [7.444, 0.732, 12.42], [4.598, 9.751, 10.678], [0.422, 7.996, 5.464], [2.482, 0.639, 10.537], [6.776, 6.223, 10.99], [5.412, 6.321, 10.095], [3.931, 3.467, 7.375], [6.352, 2.299, 7.474], [4.395, 0.877, 6.563], [0.125, 0.099, 5.407], [2.744, 9.601, 5.614], [7.959, 10.406, 13.727], [2.366, 1.998, 11.41], [9.46, 7.758, 6.194], [10.142, 9.966, 12.451], [7.792, 2.586, 6.821], [8.871, 6.288, 5.974], [6.212, 3.852, 12.388], [8.187, 2.157, 12.562], [8.697, 8.001, 11.274], [8.246, 1.367, 5.831], [4.692, 8.526, 11.713], [8.867, 2.793, 8.032], [1.03, 3.973, 13.698], [2.251, 5.004, 8.905], [7.91, 5.144, 8.355], [1.385, 5.429, 13.039], [3.472, 9.816, 8.386], [10.335, 9.477, 9.894], [2.068, 1.532, 17.762], [7.772, 6.926, 13.474], [1.741, 8.745, 23.573], [5.849, 6.618, 17.433], [6.694, 1.723, 16.404], [8.512, 3.535, 18.025], [3.161, 7.239, 17.933], [6.984, 5.247, 23.575], [3.459, 8.721, 20.034], [3.883, 4.944, 16.542], [2.056, 6.995, 21.756], [9.799, 8.75, 23.523], [9.795, 5.254, 23.53], [10.104, 1.372, 14.344], [0.504, 1.835, 19.118], [5.836, -0.003, 23.144], [4.586, 3.504, 21.563], [8.428, 5.25, 22.053], [0.632, 8.514, 18.988], [4.72, 7.192, 19.346], [4.586, -0.003, 21.558], [7.312, 3.499, 21.76], [7.222, 5.278, 18.334], [7.31, -0.002, 21.759], [3.583, 5.278, 19.678], [4.542, 5.257, 23.521], [8.718, 5.252, 19.9], [9.262, 5.324, 15.371], [5.84, 3.499, 23.147], [4.46, -0.12, 19.439], [7.31, 6.999, 21.762], [4.273, 3.251, 19.363], [2.059, -0.003, 21.756], [9.838, -0.001, 21.569], [9.798, 1.748, 23.524], [6.985, 8.749, 23.575], [2.056, 3.501, 21.75], [3.174, 8.746, 22.039], [4.543, 8.75, 23.512], [9.921, -0.04, 19.249], [1.84, 8.751, 17.32], [0.593, -0.003, 23.15], [9.837, 3.501, 21.57], [5.836, 6.998, 23.148], [10.014, 9.172, 14.967], [0.594, 3.498, 23.151], [0.177, 6.478, 13.323], [0.591, 6.996, 23.154], [3.172, -0.273, 17.808], [1.74, 5.244, 23.574], [8.761, 8.751, 19.927], [1.741, 1.751, 23.567], [5.758, 1.501, 19.526], [3.196, 1.578, 19.897], [5.203, 3.033, 16.175], [3.176, 5.248, 22.042], [8.426, 8.749, 22.052], [4.543, 1.749, 23.512], [10.127, 3.656, 19.361], [6.984, 1.748, 23.571], [8.964, 6.499, 17.648], [0.898, 6.745, 16.717], [8.428, 1.748, 22.05], [9.872, 7.087, 19.563], [3.175, 1.75, 22.037], [5.959, 3.662, 18.221], [8.682, 1.795, 19.957], [9.838, 6.996, 21.569], [0.759, 5.525, 19.501], [2.202, 5.401, 18.014], [7.341, 1.867, 18.43], [4.585, 6.997, 21.56], [4.897, 7.008, 15.0], [3.774, 2.758, 11.62], [2.459, 8.6, 15.351], [6.296, 4.772, 15.783], [5.085, 2.561, 12.747], [5.681, 8.945, 18.77], [9.113, 5.872, 13.748], [2.379, 3.479, 18.475], [0.668, -0.026, 17.494], [4.077, 2.113, 17.48], [8.427, 0.199, 17.964], [1.806, 2.143, 15.823], [3.368, 7.533, 14.373], [8.881, 2.561, 15.855], [6.161, -0.54, 16.844], [1.139, 2.301, 14.276], [8.766, 8.858, 16.729], [1.719, 9.406, 12.879]]}, "run_times": ["melt and quench of 2 cells with the learned potential PET-MAD, 64 runs (162 atoms): 2,078 to 6,622 s each on 4 vCPUs (AMD EPYC, Intel Xeon).", "r²SCAN relaxation, 127 runs (162 atoms): 109 to 910 s each on 16 vCPUs (AMD EPYC, Intel Xeon).", "HSE06 single point, 3 runs (162 atoms): 580 to 706 s each on 16 vCPUs (AMD EPYC)."]}